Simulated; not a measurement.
{"material": "amorphous Sb₅₃Te₂₈S₁₉", "family": "selector and phase-change alloys", "design": {"base": "Sb", "second": "Te", "second_percent": 28, "third": "S", "third_percent": 19, "fourth": null, "fourth_percent": 0}, "nominal_atomic_percent": {"S": 19.0, "Sb": 53.0, "Te": 28.0}, "method": "One cell of this glass, which learned potentials quenched from the melt and DFT then relaxed. One cell's values scatter about the glass's. The melts were cooled under a load, which was chosen to bring six trial glasses near their measured densities. So fast a quench leaves more disorder than a real glass has, and the composition may really crystallise or unmix. VASP then calculated the cells in r²SCAN+rVV10 at one k-point, without spin. A cell counts as relaxed if no force is over 0.15 eV/Å. A learned potential proposes how the ions follow a strain or a field, and directions in which it slides are pinned. That can leave one cell's modulus a fifth too high. The moduli are Voigt's averages, an upper bound. Neighbours are counted within 0.4 Å of the sum of their covalent radii but not across four-membered rings, and their means are over the atoms. The mean bond length averages each kind of bond's median. The formation energy is from the elements' crystals and molecules, whose runs had their own cutoff and k-meshes, with no correction. The electrons' responses are plain r²SCAN's. The spectrum is of independent electrons on a finer mesh, with the empty bands raised by HSE06's shift. Tauc's line is fitted where α is 100,000 to 400,000 per cm. The index is at 1550 nm, from that spectrum alone. The index leaves out the defects' absorption, below the Tauc gap or under 0.25 eV in r²SCAN. A nearly gapless cell's index can be a fifth from the others'.", "check_against_measurements": {"summary": "Against measurements on chalcogenide films and glasses, this method's mean error, and its root-mean-square error in a change, were: density 3% low and 4% (32 cases, and 1 with no value); Young's modulus 14% low and 20% (32 cases); index 7% high and 11% (18 cases); dielectric constant κ 4% high and 24% (8 cases, and 2 with no value); Tauc gap 22% low and 29% (27 cases). Over amorphous materials of all sorts, they were 1% high and 2% for 50 bond lengths, and 1% high and 13% for 53 coordination numbers. Between like materials the Tauc gap did no better than predicting no change. There were too few cases to judge dielectric constant κ. No formation energy or thermal conductivity was compared.", "properties": {"density": {"bar": "met", "least_change_taken_as_resolved": "10%"}, "Young's modulus": {"bar": "missed, with an error in a change of 20%, against a bar of 13% and 44% for predicting no change", "least_change_taken_as_resolved": "22%"}, "refractive index": {"bar": "missed, with an error in a change of 11%, against a bar of 3.5% and 22% for predicting no change", "least_change_taken_as_resolved": "13%"}, "mean bond length": {"bar": "missed, with an error in a change of 2.7% among films, against a bar of 2% and 22% for predicting no change", "least_change_taken_as_resolved": "4%"}, "mean coordination number": {"bar": "missed, with an error in a change of 13% (15% among films), against a bar of 10% and 69% for predicting no change", "least_change_taken_as_resolved": "17%"}}, "failed": {"Tauc gap, between like materials": "an error in a change of 29%, against a bar of 9% and 24% for predicting no change"}}, "atoms_in_the_cell": {"S": 19, "Sb": 52, "Te": 28}, "density_g_per_cm3": 5.425, "youngs_modulus_gpa": 22.011, "mean_coordination": 2.586, "mean_bond_length_angstrom": 2.78, "formation_energy_ev_per_atom": -0.027, "bulk_modulus_gpa": 18.151, "shear_modulus_gpa": 8.48, "failures": [], "structure_from_the_learned_potential": {"cubic_cell_side_angstrom": 14.599, "positions_angstrom": {"S": [[1.519, 5.698, 12.159], [5.095, 13.463, 4.046], [3.868, 10.226, 3.849], [14.321, 8.93, 4.555], [9.105, 12.877, 13.945], [12.91, 14.168, 6.191], [7.19, 1.649, 3.303], [0.646, 8.848, 11.515], [8.654, 6.927, 3.034], [4.888, 3.401, 1.015], [6.546, 6.893, 9.62], [11.889, 4.797, 2.341], [11.514, 6.716, 5.078], [1.054, 12.327, 5.048], [10.366, 7.673, 8.11], [9.462, 13.02, 10.235], [11.995, 8.364, 12.846], [11.858, 10.568, 1.01], [0.94, 10.718, 1.718]], "Sb": [[3.489, 14.265, 5.967], [13.947, 11.179, 3.604], [12.545, 8.617, 6.455], [4.591, 5.209, 2.656], [8.782, 6.95, 12.003], [13.923, 9.803, 14.345], [8.018, 0.11, 1.387], [6.497, 1.134, 12.896], [10.456, 1.625, 0.909], [3.176, 5.957, 6.374], [1.1, 2.639, 6.765], [2.584, 7.901, 8.651], [12.989, 9.23, 10.656], [3.499, 14.175, 13.636], [3.618, 4.192, 8.646], [5.31, 8.851, 8.387], [1.974, 10.3, 6.134], [3.601, 6.214, 10.773], [13.544, 0.971, 12.369], [10.619, 10.465, 13.468], [9.099, 10.581, 10.593], [13.533, 13.949, 8.576], [1.764, 7.79, 2.331], [7.864, 4.495, 2.994], [3.198, 12.364, 2.732], [3.046, 10.228, 13.892], [6.922, 11.158, 12.527], [0.128, 3.633, 9.64], [2.686, 1.969, 4.23], [10.357, 12.173, 7.006], [0.479, 5.33, 5.585], [13.002, 2.02, 5.94], [12.317, 14.393, 2.185], [6.571, 4.552, 8.947], [4.983, 1.213, 2.267], [2.03, 10.431, 10.035], [13.392, 5.312, 11.622], [8.099, 4.073, 0.138], [1.724, 3.704, 13.684], [11.084, 7.112, 2.514], [9.354, 12.695, 3.007], [7.108, 13.962, 8.652], [4.948, 12.07, 0.455], [8.987, 2.017, 11.841], [14.14, 13.667, 14.512], [11.177, 5.343, 7.899], [13.408, 3.47, 13.883], [9.031, 7.496, 5.794], [6.366, 5.827, 13.251], [5.955, 11.001, 5.035], [10.401, 3.154, 3.399], [10.401, 14.113, 12.288]], "Te": [[12.725, 11.858, 11.71], [1.743, 4.899, 2.661], [5.385, 1.207, 7.3], [7.96, 8.946, 14.109], [8.175, 10.544, 7.922], [10.82, 10.375, 4.906], [3.922, 7.735, 0.533], [4.033, 11.624, 7.69], [7.476, 10.604, 2.65], [8.331, 4.794, 6.475], [14.4, 10.844, 8.133], [4.693, 9.539, 11.658], [1.565, 12.63, 12.275], [8.644, 1.694, 9.046], [14.023, 6.336, 8.222], [4.762, 3.713, 5.118], [5.91, 8.097, 5.708], [1.601, 1.782, 11.558], [1.671, 0.647, 0.98], [8.756, 13.933, 5.485], [13.958, 1.805, 3.172], [10.283, 5.795, 14.164], [10.611, 4.801, 10.617], [5.493, 13.88, 10.986], [1.605, 0.089, 8.493], [5.294, 3.524, 11.795], [12.411, 2.077, 9.131], [14.176, 7.175, 0.717]]}}, "structure_relaxed_by_dft": {"cubic_cell_side_angstrom": 14.764, "positions_angstrom": {"S": [[1.47, 5.69, 11.934], [5.079, 13.573, 4.041], [3.942, 10.279, 3.926], [14.474, 8.982, 4.523], [9.149, 13.018, 14.18], [13.223, 14.414, 6.165], [7.222, 1.636, 3.45], [0.658, 8.979, 11.529], [8.765, 6.954, 3.1], [4.901, 3.387, 1.113], [6.608, 7.075, 9.722], [11.979, 4.907, 2.336], [11.614, 6.834, 5.148], [1.044, 12.369, 5.019], [10.603, 7.671, 8.219], [9.393, 13.114, 10.424], [12.154, 8.536, 12.921], [12.057, 10.76, 0.915], [0.937, 10.795, 1.637]], "Sb": [[3.495, 14.425, 6.007], [14.128, 11.255, 3.55], [12.838, 8.737, 6.485], [4.721, 5.278, 2.666], [8.782, 7.066, 12.219], [14.096, 9.881, 14.461], [8.095, 0.142, 1.522], [6.419, 1.125, 12.999], [10.594, 1.6, 1.018], [3.263, 6.107, 6.528], [1.265, 2.77, 6.836], [2.689, 8.019, 8.795], [13.155, 9.402, 10.709], [3.492, 14.23, 13.857], [3.776, 4.286, 8.776], [5.428, 8.972, 8.447], [2.007, 10.371, 6.13], [3.698, 6.303, 10.908], [13.706, 1.001, 12.59], [10.801, 10.621, 13.544], [9.158, 10.662, 10.691], [13.763, 14.225, 8.561], [1.754, 7.914, 2.334], [7.979, 4.571, 2.922], [3.25, 12.395, 2.738], [3.045, 10.246, 14.036], [6.97, 11.235, 12.668], [0.058, 3.759, 9.911], [2.785, 2.142, 4.34], [10.508, 12.35, 7.156], [0.566, 5.532, 5.683], [13.337, 2.108, 5.938], [12.502, 14.565, 2.339], [6.721, 4.717, 9.073], [5.05, 1.193, 2.373], [2.021, 10.585, 10.089], [13.16, 5.29, 11.736], [8.317, 4.084, 0.091], [1.684, 3.935, 13.69], [11.188, 7.205, 2.634], [9.452, 12.854, 3.088], [6.99, 14.11, 8.817], [4.977, 12.059, 0.421], [8.988, 1.884, 11.959], [14.247, 13.865, 0.006], [11.412, 5.321, 8.01], [13.513, 3.531, 14.016], [9.232, 7.589, 6.029], [6.433, 5.762, 13.461], [6.051, 11.072, 5.07], [10.523, 3.246, 3.432], [10.435, 14.158, 12.444]], "Te": [[12.83, 12.011, 11.779], [1.85, 5.04, 2.762], [5.477, 1.168, 7.257], [7.985, 9.031, 14.229], [8.363, 10.607, 7.977], [11.089, 10.565, 5.081], [3.956, 7.791, 0.574], [3.991, 11.758, 7.683], [7.682, 10.676, 2.766], [8.428, 4.885, 6.628], [14.598, 10.992, 8.123], [4.724, 9.679, 11.743], [1.535, 12.717, 12.488], [8.644, 1.602, 9.174], [14.226, 6.3, 8.393], [4.829, 3.874, 5.211], [5.984, 8.187, 5.771], [1.618, 1.711, 11.872], [1.705, 0.485, 1.114], [8.786, 13.985, 5.574], [14.087, 1.959, 3.126], [10.362, 5.963, 14.327], [10.597, 4.63, 10.636], [5.278, 14.184, 11.09], [1.693, 0.271, 8.561], [5.307, 3.551, 11.95], [12.607, 2.074, 9.184], [14.338, 7.25, 0.682]]}}, "run_times": ["melt and quench on a learned NEP in LAMMPS, and an anneal on PET-MAD-S 1.6, 6 runs (99 to 101 atoms): 729 to 1,407 s each on 4 vCPUs (AMD EPYC, Intel Xeon).", "r²SCAN+rVV10 relaxation in VASP, 6 runs (99 to 101 atoms): 820 to 2,787 s each on 16 vCPUs (AMD EPYC, Intel Xeon).", "r²SCAN response to a field in VASP, 4 runs (99 to 101 atoms): 3,903 to 11,432 s each on 16 vCPUs (AMD EPYC).", "r²SCAN+rVV10 elastic constants in VASP, 6 runs (99 to 101 atoms): 856 to 1,545 s each on 16 vCPUs (AMD EPYC, Intel Xeon).", "HSE06 levels in VASP, 4 runs (99 to 101 atoms): 214 to 244 s each on 16 vCPUs (AMD EPYC, Intel Xeon).", "r²SCAN optical spectrum in VASP, 4 runs (99 to 101 atoms): 563 to 846 s each on 16 vCPUs (AMD EPYC).", "r²SCAN+rVV10 force constants in VASP (101 atoms): 772 s on 16 vCPUs (Intel Xeon)."]}